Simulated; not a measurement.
{"formula": "KTl2AuO2", "space_group": "Pnnm", "property": "orbital make-up of the electronic states", "method": {"name": "r²SCAN+rVV10, with Löwdin's projections of the states", "program": "our DFT code", "known_error": "In our tests on 61 crystals, our DFT code and VASP agreed within 0.05 eV on a centre and 1 point on a share nine times in ten, but another choice of orbitals often changes a share by 10 to 60% of itself, and typically moves a centre by 0.1 eV, or by 0.3 for an early metal's d and 0.7 for a metal's p."}, "notes": ["Our DFT code projects the states on free atoms' orbitals, made orthogonal by Löwdin's method, and our own script averages over energy, so counts and shares are approximate.", "A shell's centre is the mean energy of the middle 80% of its filled states, over all its element's atoms, and its marks are the means around their 10% and 90% points. Its count includes its share of the bonds, so a formally empty shell has one too.", "What a shell has below the lowest energy that is counted, as in the 2s bands of N, O and F, is left out, so its count can be short.", "Energies are from the valence-band top, and states are counted down to −12 eV, or −17 for K 3p and Tl 6s. A shell may have gaps between its marks, so its centre is a mean and needn't be a level. Weight in a distant band can pull a mark far out, and the centre too.", "The shares of the highest filled and the lowest empty state are means over any states that are degenerate with them. Those within 0.3 eV can differ, since a flatter band nearby can outweigh that state.", "The rest of the states lies in shells that aren't named, such as most elements' outer s, or in no orbital, as between the atoms. Most metals' empty p shells aren't projected on, so their neighbours' counts and shares take in part of that weight.", "These states are calculated without spin–orbit coupling, which would split Au 5d and Tl 6p.", "The remaining notes are on the crystal's structure and ground state.", "With spin–orbit coupling a gap in r²SCAN+rVV10 is usually too narrow, so it needn't be nearer the real one than the gap without."], "caution": "The crystal's structure or ground state is in some doubt; see the notes after the results.", "values": {"filled_shells": {"K 3p": {"electrons_per_atom": 5.9, "centre_eV": -12.87, "lower_mark_eV": -13.0, "upper_mark_eV": -12.7}, "Tl 6s": {"electrons_per_atom": 1.6, "centre_eV": -4.36, "lower_mark_eV": -6.4, "upper_mark_eV": -0.8}, "Tl 6p": {"electrons_per_atom": 1.0, "centre_eV": -2.75, "lower_mark_eV": -6.0, "upper_mark_eV": -0.4}, "Au 5d": {"electrons_per_atom": 9.4, "centre_eV": -2.82, "lower_mark_eV": -4.8, "upper_mark_eV": -0.8}, "O 2p": {"electrons_per_atom": 5.0, "centre_eV": -2.55, "lower_mark_eV": -5.5, "upper_mark_eV": -0.3}}, "shares_within_0.3_eV_of_the_valence_band_top_percent": {"O 2p": 53, "Au 5d": 21, "Tl 6s": 11, "Tl 6p": 9, "the rest": 5}, "shares_within_0.3_eV_of_the_conduction_band_bottom_percent": {"Tl 6p": 70, "O 2p": 22, "Tl 6s": 2, "Au 5d": 1, "the rest": 5}, "shares_of_the_highest_filled_state_percent": {"O 2p": 34, "Au 5d": 22, "Tl 6s": 18, "Tl 6p": 10, "the rest": 16}, "shares_of_the_lowest_empty_state_percent": {"Tl 6p": 66, "O 2p": 30, "Tl 6s": 2, "the rest": 2}}, "structure": {"cell": {"a": 6.532, "b": 11.724, "c": 3.491}, "sites": [["K", "2a", 0, 0, 0], ["Tl", "4g", 0.3368, 0.231, 0], ["Au", "2c", 0, 0.5, 0], ["O", "4g", 0.2478, 0.6024, 0]], "relaxed_in": "r²SCAN+rVV10", "starting_structure": "a calculated one, made by putting other elements into a structure from the Materials Project or the Crystallography Open Database and relaxing it with the learned potential PET-OMat"}, "ground_state": {"method": "r²SCAN+rVV10", "program": "our DFT code", "energy_above_hull_meV_per_atom": 96, "magnetic_order": "none"}, "notes_on_the_results": {"notes": ["The highest energy at which K 3p holds most of the states is −12.56 eV, and the next band begins 1.50 eV above that.", "The remaining notes are on the crystal's structure and ground state.", "In our tests on compounds of Rh, Ir, Pd, Pt or Au with oxygen or a halogen, so narrow a gap in r²SCAN+rVV10 was typically 45 to 65% narrower than HSE06's, which may itself be too wide."]}, "run_times": {"this_property": ["Our DFT code, r²SCAN+rVV10 single point with density of states (12 atoms, 135 k-points, 720-point k-mesh for the density of states): 13 s on 16 vCPUs (AMD EPYC)."]}}